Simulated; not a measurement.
{"formula": "LiIn2VCl5", "space_group": "Cmc2_1", "property": "effective masses", "method": {"name": "r²SCAN+U+rVV10 without spin–orbit coupling or phonons, as the bare bands' conductivity masses, averaged over each edge's carriers at 300 K", "program": "The DFT code and BoltzTraP2 26.3.1", "known_error": "We have no test on magnets, whose masses depend strongly on the functional and the U."}, "notes": ["A carrier's mass is the harmonic mean over directions.", "The distance to the next band is the least at one k-point, among the states within 0.1 eV of the edge.", "A density-of-states mass is that of one band with both spins which would hold as many carriers.", "Spin–orbit coupling on its heavy atoms can change the masses markedly.", "The moments are held in their order, which a real crystal may have lost at 300 K. Another order, even of nearly the same energy, can halve or double a heavy mass.", "Values are capped at 50 mₑ. A heavier mass is only rough, and the interpolation's noise can make it far too light.", "These masses can depend strongly on the U, and with the same U two codes differed by a quarter in one of our tests. Real carriers in such a crystal may hop as small polarons, which are left out.", "Coordinates of k are in the reciprocal axes of the conventional cell.", "The remaining notes are on the crystal's structure and ground state.", "In our tests on five chlorides and bromides, the gap in r²SCAN with a U was up to 1.5 eV too narrow.", "r²SCAN+U+rVV10 can choose the wrong magnetic order, or give one to a crystal that really has none."], "caution": "The crystal's structure or ground state is in some doubt; see the notes after the results.", "values": {"electron_mass_mₑ": 0.57, "electron_masses_by_direction_mₑ": {"along a": 0.24, "along c": 0.91, "along b": "over 50"}, "electron_density_of_states_mass_mₑ": 1.6, "effective_density_of_conduction_states_at_300_K_per_cm3": 5.1e+19, "conduction_bottom_at": "zone-boundary point k = (0.5, 0.5, 0)", "distance_to_the_next_conduction_band_of_its_spin_eV": 0.24, "distance_to_the_conduction_bottom_of_the_other_spin_eV": 0.0, "hole_mass_mₑ": 2.5, "hole_masses_by_direction_mₑ": {"along c": 1.8, "along a": 2.0, "along b": 7.4}, "hole_density_of_states_mass_mₑ": 1.7, "effective_density_of_valence_states_at_300_K_per_cm3": 5.8e+19, "valence_top_at": "Γ", "distance_to_the_next_valence_band_of_its_spin_eV": 0.03, "distance_to_the_valence_top_of_the_other_spin_eV": 0.53}, "structure": {"cell": {"a": 3.781, "b": 17.667, "c": 13.37}, "sites": [["Li", "4a", 0, 0.0593, 0], ["In", "4a", 0, 0.3684, 0.1398], ["In", "4a", 0, 0.3968, 0.7776], ["V", "4a", 0, 0.2915, 0.4277], ["Cl", "4a", 0, -0.0026, 0.1505], ["Cl", "4a", 0, 0.1507, 0.4508], ["Cl", "4a", 0, 0.1903, 0.0523], ["Cl", "4a", 0, 0.2222, 0.8057], ["Cl", "4a", 0, 0.4344, 0.3986]], "relaxed_in": "r²SCAN+U+rVV10 (U = 1 eV on V)", "starting_structure": "a calculated one from the Alexandria database"}, "ground_state": {"method": "r²SCAN+U+rVV10", "program": "dft", "energy_above_hull_meV_per_atom": 41, "magnetic_order": "ferromagnetic", "kind_of_order_is_decided_in_this_method": false}, "notes_on_the_results": {"notes": ["Electrons, whose edge lies at the zone-boundary point k = (0.5, 0.5, 0): 0.24 mₑ along a, 0.91 along c and 130 along b, with a harmonic mean of 0.57. Their density-of-states mass, that of one band with both spins which would hold as many carriers as all their valleys do, is 1.60 mₑ. At the edge's own wavevector, the next band of its spin lies 0.52 eV higher. Among the states within 0.1 eV of the edge, that vertical distance falls to about 0.24 eV. The other spin's edge lies at about the same level.", "The remaining notes are on the crystal's structure and ground state.", "The magnetic order is undecided, since the lowest states are too close to rank with confidence.", "The gap depends on the order: in r²SCAN+U+rVV10 and on the same k-points, another state, with opposed spins and no net moment, has a gap that is 0.11 eV wider."]}, "run_times": {"this_property": ["r²SCAN+U+rVV10 single point with band energies, 7 runs (18 atoms, 120 k-points, spin-polarised): from 12 s (bands at 1 k-point) to 2.6 min (bands at 320 k-points) on 16 vCPUs, summing to 9.7 min.", "BoltzTraP2, band interpolation and Boltzmann transport (18 atoms, 10 bands, 710 irreducible k-points): 20 s on 4 vCPUs (Intel Xeon).", "Together these used 2.6 vCPU-hours."]}}